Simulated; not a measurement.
{"material": "amorphous SiO₂/largely crystalline HfO₂ with an oxide layer of 50% La and 50% Lu, at 3.6×10¹⁴ cations/cm²", "family": "thinner and thicker dipole layers between amorphous silica and largely crystalline hafnia", "design": {"dopant": "Lu", "codopant": "La", "share": 50, "cations": 4}, "added_cations_1e14_per_cm2": {"La": 1.81, "Lu": 1.81}, "method": "Learned potentials made this structure. NEP89 quenched the two films, and PET-MAD relaxed them, and then, with every mass set to 25 u, melted the middle of the stack at 5000 K, held it at 3200 K for 4.5 ps, cooled it to 1400 K in 9 ps and then to 100 K, and relaxed it. r²SCAN at 500 eV (PAW, Γ point, dipole correction) then relaxed it for up to 12 steps, towards 0.12 eV/Å. Atoms tagged 0 stayed where the potentials put them, and those tagged 2 moved as one body. The undoped stacks' and crystalline oxides' values were calculated beforehand in the DFT code, with the same PAW files. A threshold shift is the vacuum step of a blank, which is the same stack with a layer of HfO₂, less this stack's. The blank's layer has as many cations as this one. What HSE06 adds to the blank is taken from a blank with eight. No cell was tested for whether bonds still join the silica to the hafnia.", "check_against_measurements": "At this dose the method failed its check. With La, Al and Y, mean shifts from the blank were 0.165 V off, where predicting no shift gives 0.166, though the three came out in the measured order. From the stack with no layer, which wasn't the check's zero, they were 0.05 V off. The measured values were interpolated or scaled from other doses, and the other elements and quantities are unchecked at this one. Measured with La alone, in other stacks: −55 mV for each 10¹⁴/cm² (Suarez-Segovia et al., IEEE Electron Device Letters), and −0.35 V from a cap of unknown dose (Sato et al., VLSI Symposium 2008). No measured shift was compared for Lu.", "limits": "There is no silicon channel, gate metal or fixed charge, and the layer was put at the interface by hand. The potentials have no explicit long-range electrostatics. PET-MAD's energies favour large dipoles more than r²SCAN's do, so it probably exaggerates differences between layers. The slab's free faces can set its gap. The melt's height is fixed by an assumed volume for each oxide, which the added thickness mostly repeats.", "note": "This is one small glass. Its step scatters from glass to glass by 0.6 to 1.2 V, depending on the layer, so only the mean of many is a prediction. A state's shares are as the DFT code divides it among the atoms, and another division would give other shares.", "zero_of_the_shifts": "The blank only adds HfO₂ to HfO₂, which should shift nothing, yet its vacuum step lies 0.21 ± 0.05 V from that of the stack with no layer, for an unknown cause. So the zero of these shifts is unsure by about that much, and those from the blank were mostly more negative than the measured ones.", "threshold_shift_of_all_cells_V": {"mean": -0.319, "standard_error": 0.07, "cells": 128, "mean_from_the_stack_with_no_layer": -0.106}, "r2SCAN": {"vacuum_step_hafnia_less_silica_eV": -1.043, "slab_gap_eV": 4.485, "highest_filled_state_shares": {"O": 0.93, "Si": 0.01, "Hf": 0.02, "Lu": 0.03, "La": 0.01}, "lowest_empty_state_shares": {"O": 0.39, "Si": 0.0, "Hf": 0.61, "Lu": 0.0, "La": 0.0}, "threshold_shift_V": 0.084, "largest_force_left_eV_per_angstrom": 0.091, "dopants": {"La": {"effective_coordination_number": 3.42, "oxygen_bond_angstrom": 2.282, "share_of_its_oxygens_on_Si": 0.71, "share_of_its_oxygens_on_Hf": 0.43}, "Lu": {"effective_coordination_number": 5.4, "oxygen_bond_angstrom": 2.206, "share_of_its_oxygens_on_Si": 0.5, "share_of_its_oxygens_on_Hf": 0.7}}, "Si_O_Si_bridges": 42, "oxygens_on_one_Si": 12, "O_O_bonds": 0}, "structure_from_the_learned_potentials": {"cell_angstrom": [10.5, 10.5, 28.0], "elements": "O O O Si O O Si Si O O O O O O Si O O Si Si O O O Si O O Si Si Si Si O O O Si Si O O O O O O O O O Si O Si O O O O O O Si Si Si O Si O Si O Si O O Si O Si Si O O O O O O O Hf O O O Hf O O O Hf O O O O Hf Hf Hf O Hf Hf Hf O Hf Hf O Hf O Hf Hf O O O Hf Hf O O O O O Hf O O O Hf O O O Hf Hf O Hf O Hf Hf O O O O O O O O O Hf O O O O O O O O Lu La O O Lu O O La O", "tags": "0010101110110011100001100000111101010111100011001100110001111111000011002121222112111212221121211121112122122111121222122221211111122211222212121111111111", "positions_angstrom": [[1.993, 1.491, 8.976], [4.124, 2.274, 7.579], [1.146, 8.057, 10.327], [9.264, 4.665, 6.054], [8.649, 9.175, 10.416], [5.684, 2.677, 5.547], [4.83, 9.018, 9.334], [3.792, 4.496, 11.126], [7.886, 1.038, 10.09], [8.797, 4.752, 7.609], [7.102, 9.386, 12.639], [0.519, 5.731, 9.725], [2.145, 7.383, 8.039], [10.11, 0.345, 8.731], [6.065, 6.26, 9.888], [9.543, 1.774, 11.925], [3.557, 3.474, 9.846], [0.971, 0.713, 7.968], [4.201, 2.12, 5.973], [4.209, 0.537, 5.611], [8.827, 8.846, 6.064], [4.006, 3.547, 12.407], [8.666, 10.382, 9.311], [0.707, 1.694, 6.686], [6.186, 9.282, 6.044], [2.077, 8.446, 6.806], [9.853, 7.606, 6.374], [4.667, 9.713, 6.432], [3.076, 8.847, 14.096], [2.89, 8.186, 12.584], [9.134, 7.019, 16.644], [6.778, 5.058, 9.026], [0.854, 7.152, 9.004], [8.457, 7.377, 15.163], [7.365, 2.613, 7.678], [5.045, 5.464, 10.85], [4.688, 10.034, 8.02], [3.468, 9.2, 10.197], [2.558, 5.522, 11.317], [6.984, 8.008, 15.252], [1.407, 10.134, 11.777], [10.065, 7.369, 8.0], [2.804, 2.816, 5.4], [7.881, 3.848, 8.596], [5.983, 9.572, 10.34], [8.208, 2.265, 11.059], [1.689, 9.894, 7.411], [1.978, 3.761, 7.677], [1.213, 2.021, 13.382], [7.023, 7.178, 10.868], [3.549, 8.567, 6.131], [7.71, 10.076, 8.067], [2.242, 8.889, 11.225], [0.137, 2.846, 12.553], [2.926, 2.761, 8.546], [8.186, 3.61, 5.381], [1.425, 3.113, 6.292], [5.244, 7.44, 9.023], [9.991, 5.334, 13.845], [0.372, 5.28, 15.193], [7.198, 8.79, 11.141], [6.964, 2.557, 11.985], [3.552, 10.422, 13.819], [0.968, 5.289, 11.222], [9.304, 6.249, 5.638], [7.235, 2.443, 6.056], [7.643, 9.903, 6.457], [7.726, 0.898, 5.765], [8.592, 3.434, 9.982], [0.738, 3.686, 11.32], [0.268, 4.088, 5.721], [0.856, 7.983, 5.823], [8.31, 4.795, 22.566], [9.301, 8.239, 19.014], [1.765, 3.042, 22.19], [9.539, 2.943, 17.074], [8.307, 1.296, 22.562], [0.294, 10.043, 20.805], [9.68, 8.292, 21.091], [4.282, 1.363, 18.944], [9.372, 1.237, 19.009], [0.292, 3.044, 20.803], [5.517, 7.875, 16.845], [9.273, 10.041, 16.985], [6.95, 4.706, 18.904], [3.017, 10.05, 20.607], [3.887, 8.338, 18.622], [1.766, 10.043, 22.192], [1.766, 6.542, 22.186], [7.017, 6.542, 22.194], [1.518, 2.878, 16.708], [2.867, 2.969, 18.425], [4.432, 8.295, 21.088], [2.974, 10.247, 18.462], [3.06, 8.295, 22.558], [7.995, 9.9, 18.49], [8.116, 6.552, 18.484], [6.937, 1.182, 18.397], [7.013, 3.042, 22.191], [9.547, 8.498, 14.702], [8.042, 2.948, 18.461], [0.302, 4.616, 17.091], [0.617, 1.294, 22.618], [6.703, 6.208, 16.916], [3.06, 4.792, 22.557], [9.68, 1.293, 21.091], [0.16, 1.156, 17.385], [5.869, 8.297, 22.619], [5.542, 3.042, 20.8], [6.018, 9.911, 16.672], [0.676, 0.542, 15.502], [1.656, 1.378, 18.783], [5.471, 1.41, 16.869], [3.019, 6.544, 20.602], [4.172, 6.274, 16.965], [5.545, 6.545, 20.804], [4.427, 1.292, 21.091], [0.619, 4.796, 22.616], [1.226, 6.858, 17.35], [8.268, 10.043, 20.607], [7.015, 10.043, 22.191], [9.678, 4.793, 21.091], [8.31, 8.293, 22.564], [5.534, 4.665, 17.457], [0.619, 8.29, 22.617], [2.841, 6.439, 18.443], [0.313, 8.475, 16.463], [6.716, 3.126, 16.874], [1.731, 4.672, 18.529], [5.617, 1.337, 14.784], [4.173, 3.134, 16.848], [8.267, 6.543, 20.608], [0.294, 6.542, 20.797], [5.868, 4.793, 22.615], [6.778, 8.208, 18.472], [9.5, 4.953, 18.721], [4.431, 4.793, 21.086], [5.866, 1.292, 22.617], [3.013, 3.039, 20.604], [3.059, 1.295, 22.566], [4.18, 4.736, 19.0], [8.264, 3.047, 20.607], [1.222, 9.641, 17.786], [5.546, 10.044, 20.798], [0.22, 5.973, 12.508], [5.941, 9.722, 14.446], [10.411, 10.256, 13.37], [8.597, 6.116, 14.154], [9.671, 3.797, 13.439], [2.454, 1.595, 15.124], [1.686, 8.664, 14.911], [3.51, 0.507, 16.676], [5.028, 1.637, 12.468], [4.37, 8.299, 14.964]]}, "structure_after_r2SCAN": {"cell_angstrom": [10.5, 10.5, 28.0], "elements": "O O O Si O O Si Si O O O O O O Si O O Si Si O O O Si O O Si Si Si Si O O O Si Si O O O O O O O O O Si O Si O O O O O O Si Si Si O Si O Si O Si O O Si O Si Si O O O O O O O Hf O O O Hf O O O Hf O O O O Hf Hf Hf O Hf Hf Hf O Hf Hf O Hf O Hf Hf O O O Hf Hf O O O O O Hf O O O Hf O O O Hf Hf O Hf O Hf Hf O O O O O O O O O Hf O O O O O O O O Lu La O O Lu O O La O", "tags": "0010101110110011100001100000111101010111100011001100110001111111000011002121222112111212221121211121112122122111121222122221211111122211222212121111111111", "positions_angstrom": [[1.993, 1.491, 8.976], [4.124, 2.274, 7.579], [1.081, 8.035, 10.318], [9.264, 4.665, 6.054], [8.677, 9.163, 10.351], [5.684, 2.677, 5.547], [4.826, 8.978, 9.3], [3.856, 4.441, 11.119], [7.825, 1.034, 10.057], [8.797, 4.752, 7.609], [7.242, 9.359, 12.551], [0.618, 5.67, 9.594], [2.145, 7.383, 8.039], [10.11, 0.345, 8.731], [6.068, 6.242, 9.852], [9.706, 1.586, 11.662], [3.626, 3.452, 9.816], [0.971, 0.713, 7.968], [4.201, 2.12, 5.973], [4.209, 0.537, 5.611], [8.827, 8.846, 6.064], [4.16, 3.458, 12.349], [8.666, 10.401, 9.292], [0.707, 1.694, 6.686], [6.186, 9.282, 6.044], [2.077, 8.446, 6.806], [9.853, 7.606, 6.374], [4.667, 9.713, 6.432], [3.055, 8.616, 13.914], [2.913, 7.949, 12.411], [9.063, 6.695, 16.306], [6.766, 5.022, 9.015], [0.854, 7.152, 9.004], [8.391, 7.055, 14.824], [7.365, 2.613, 7.678], [5.051, 5.483, 10.832], [4.688, 10.034, 8.02], [3.442, 9.132, 10.111], [2.579, 5.4, 11.318], [6.934, 7.71, 14.906], [1.451, 10.016, 11.79], [10.065, 7.369, 8.0], [2.804, 2.816, 5.4], [7.881, 3.848, 8.596], [5.966, 9.523, 10.339], [8.321, 2.229, 11.011], [1.689, 9.894, 7.411], [1.978, 3.761, 7.677], [1.462, 1.938, 13.083], [7.065, 7.15, 10.798], [3.549, 8.567, 6.131], [7.71, 10.076, 8.067], [2.254, 8.793, 11.17], [0.32, 2.652, 12.278], [2.926, 2.761, 8.546], [8.186, 3.61, 5.381], [1.425, 3.113, 6.292], [5.27, 7.418, 8.963], [9.965, 5.076, 13.585], [0.349, 5.079, 14.927], [7.24, 8.752, 11.061], [7.17, 2.551, 12.034], [3.648, 10.141, 13.6], [1.014, 5.15, 11.066], [9.304, 6.249, 5.638], [7.235, 2.443, 6.056], [7.643, 9.903, 6.457], [7.726, 0.898, 5.765], [8.647, 3.416, 9.942], [0.819, 3.543, 11.034], [0.268, 4.088, 5.721], [0.856, 7.983, 5.823], [8.319, 4.472, 22.176], [9.322, 7.934, 18.596], [1.774, 2.72, 21.8], [9.535, 2.647, 16.694], [8.316, 0.973, 22.172], [0.303, 9.721, 20.415], [9.689, 7.97, 20.702], [4.288, 1.046, 18.558], [9.378, 0.92, 18.619], [0.301, 2.722, 20.413], [5.487, 7.545, 16.531], [9.259, 9.75, 16.573], [6.929, 4.396, 18.527], [3.026, 9.728, 20.217], [3.893, 8.014, 18.247], [1.775, 9.721, 21.803], [1.775, 6.219, 21.796], [7.026, 6.22, 21.804], [1.523, 2.615, 16.397], [2.861, 2.669, 18.068], [4.441, 7.972, 20.699], [2.948, 9.92, 18.08], [3.069, 7.973, 22.169], [7.97, 9.59, 18.086], [8.08, 6.234, 18.121], [6.947, 0.892, 18.105], [7.022, 2.72, 21.801], [9.535, 8.124, 14.367], [8.061, 2.653, 18.088], [0.303, 4.306, 16.779], [0.626, 0.972, 22.229], [6.673, 5.892, 16.55], [3.069, 4.47, 22.167], [9.689, 0.971, 20.701], [0.175, 0.858, 17.01], [5.878, 7.974, 22.229], [5.551, 2.72, 20.411], [6.103, 9.618, 16.408], [0.705, 0.404, 15.114], [1.67, 1.064, 18.415], [5.49, 1.097, 16.615], [3.028, 6.222, 20.213], [4.146, 5.934, 16.6], [5.554, 6.222, 20.414], [4.436, 0.97, 20.701], [0.628, 4.473, 22.226], [1.189, 6.539, 17.07], [8.277, 9.721, 20.218], [7.024, 9.721, 21.801], [9.687, 4.471, 20.702], [8.319, 7.971, 22.174], [5.528, 4.339, 17.066], [0.628, 7.968, 22.227], [2.84, 6.113, 18.083], [0.246, 8.112, 16.184], [6.72, 2.8, 16.527], [1.725, 4.366, 18.22], [5.65, 1.097, 14.523], [4.148, 2.791, 16.456], [8.276, 6.221, 20.218], [0.304, 6.22, 20.407], [5.877, 4.471, 22.226], [6.771, 7.87, 18.152], [9.481, 4.614, 18.379], [4.44, 4.47, 20.697], [5.875, 0.97, 22.227], [3.022, 2.716, 20.214], [3.068, 0.972, 22.177], [4.187, 4.399, 18.613], [8.273, 2.724, 20.217], [1.192, 9.362, 17.4], [5.555, 9.722, 20.408], [0.17, 5.796, 12.294], [5.853, 9.481, 14.214], [10.278, 10.05, 13.197], [8.513, 5.756, 13.862], [9.778, 3.528, 13.168], [2.579, 1.4, 14.813], [1.65, 8.443, 14.69], [3.547, 0.14, 16.325], [5.227, 1.551, 12.26], [4.317, 8.014, 14.781]]}, "run_times": ["melt and quench of 2 cells with the learned potential PET-MAD, 64 runs (154 atoms): 2,233 to 4,545 s each on 4 vCPUs (AMD EPYC, Intel Xeon).", "r²SCAN relaxation, 128 runs (154 atoms): 103 to 852 s each on 16 vCPUs (AMD EPYC, Intel Xeon).", "HSE06 single point, 4 runs (154 atoms): 422 to 694 s each on 16 vCPUs (AMD EPYC)."]}